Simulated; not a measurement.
{"formula": "Rb5KF7", "space_group": "Cmcm", "property": "relaxed structure and formation energy", "method": {"name": "r²SCAN", "program": "dft", "known_error": "On oxides and halides in our tests, it missed measured formation enthalpies by 0.07 eV per atom and volumes by 1% on average. Its competing phases and elements may have used any of our builds. Put on one zero, their energies agreed within 0.13 meV per atom in nine of ten, but about one magnetic run in fifty ended in another state."}, "notes": ["The hull is built from a list of measured and predicted phases of these elements, in the same method. Most of those were relaxed by a learned potential and then loosely by DFT, which in a few left the potential's cell as it was.", "A label such as Rb1 counts that element's sites, in the structure's order.", "The formation energy is relative to bcc Rb, bcc K and F₂ molecules.", "Our list of phases has no other structure of this formula, so none was compared.", "Where the moments lie on non-metals, the gap in r²SCAN can be far narrower than a hybrid functional's.", "r²SCAN can choose the wrong magnetic order, or give one to a crystal that really has none."], "caution": "Some of these results are doubtful; see the notes after them.", "values": {"formation_energy_eV_per_atom": -2.643, "energy_above_hull_meV_per_atom": 44, "cohesive_energy_eV_per_atom": 3.47, "band_gap_eV": 0.78, "gap_is_direct": true, "least_direct_gap_eV": 0.78, "density_g_per_cm3": 3.47, "volume_Å3_per_atom": 22.06, "magnetic_order": "ferromagnetic", "kind_of_order_is_decided_in_this_method": false, "net_moment_μB_per_formula_unit": 1.0, "dimensions_of_bonding": 3, "is_polar": false, "nearest_neighbours_Å": {"F–F": 1.98, "K–F": 2.47, "Rb–F": 2.57}, "neighbours": {"Rb1, Rb2 and Rb3": "6 F at 2.57 to 2.98 Å [RbF₆ octahedron, uneven bonds, angles 83 to 97°]", "K": "8 F (2 at 2.47, 4 at 2.84 and 2 at 3.21 Å, the nearest two 108° apart)", "F1": "2 K at 2.47 Å and 2 Rb at 2.57 Å", "F2": "5 Rb (3 at 2.75 and 2 at 2.78 Å) and 1 K at 3.21 Å", "F3": "1 F at 1.98 Å, 2 K at 2.84 Å and 3 Rb (2 at 2.95 and 1 at 2.98 Å)", "F4": "6 Rb (1 at 2.83, 4 at 2.84 and 1 at 2.85 Å)"}, "shortest_distances_of_other_pairs_Å": {"Rb–Rb": 3.83, "K–K": 3.99}, "lowest_mixture_of_other_formulas": [{"formula": "RbF", "space_group": "Fm-3m", "share_of_atoms": 0.615, "formation_energy_eV_per_atom": -2.87, "structure_is_from": "the Materials Project"}, {"formula": "RbF2", "space_group": "I4/mmm", "share_of_atoms": 0.231, "formation_energy_eV_per_atom": -2.038, "structure_is_from": "Alexandria"}, {"formula": "KF", "space_group": "Fm-3m", "share_of_atoms": 0.154, "formation_energy_eV_per_atom": -2.929, "structure_is_from": "the Materials Project"}], "energy_above_that_mixture_meV_per_atom": 44}, "structure": {"cell": {"a": 3.99, "b": 13.438, "c": 21.396}, "sites": [["Rb", "4a", 0, 0, 0], ["Rb", "8f", 0, 0.273, 0.0795], ["Rb", "8f", 0, 0.4691, 0.6554], ["K", "4c", 0, 0.805, 0.25], ["F", "4c", 0, 0.4131, 0.25], ["F", "8f", 0, 0.0966, 0.6135], ["F", "8f", 0, 0.1733, 0.2038], ["F", "8f", 0, 0.3633, 0.5401]], "relaxed_in": "r²SCAN", "before_relaxation": {"source": "a calculated one from the Alexandria database", "space_group": "Cmcm", "cell": {"a": 3.95, "b": 13.607, "c": 22.908}, "sites": [["Rb", "4a", 0, 0, 0], ["Rb", "8f", 0, 0.2719, 0.0786], ["Rb", "8f", 0, 0.4655, 0.657], ["K", "4c", 0, 0.7825, 0.25], ["F", "4c", 0, 0.413, 0.25], ["F", "8f", 0, 0.089, 0.6065], ["F", "8f", 0, 0.1791, 0.1861], ["F", "8f", 0, 0.3634, 0.5383]]}}, "notes_on_the_results": {"notes": ["DFT reaches this structure both by itself and after a learned potential has taken the relaxation's first steps. No distortion of lower symmetry was looked for, except any that an order of spins or orbitals brings, so the crystal may be unstable against one.", "The lowest orders that were compared lie within 1 meV per magnetic atom of each other, so in this method the crystal would order only below about 10 K, if at all, unless other pairs of spins couple more strongly.", "The magnetic order is undecided, since the lowest states are too close to rank with confidence.", "The band gap is direct, at Γ. Both edges of the gap belong to the minority spin."]}, "run_times": {"relaxation_and_ground_state": ["The learned potential PET-MAD, first guess at the structure, which DFT may not use (26 atoms): 15 s on 4 vCPUs (AMD EPYC).", "r²SCAN single point, 5 runs (26 atoms, 20 k-points): from 12 s (light settings) to 26 s (spin-polarised, light settings) on 4 vCPUs (AMD EPYC), summing to 1.7 min.", "r²SCAN single point, 9 runs (spin-polarised): from 17 s (52 atoms, 10 k-points, light settings) to 74 s (26 atoms, 80 k-points) on 16 vCPUs (Intel Xeon), summing to 4.7 min.", "r²SCAN relaxation, 4 runs (26 atoms, spin-polarised): from 20 s (24 k-points, 2 steps) to 1.8 min (80 k-points, 11 steps) on 16 vCPUs (Intel Xeon), summing to 3.3 min.", "r²SCAN single point (26 atoms, 20 k-points, spin-polarised, light settings): 2.1 min on 4 vCPUs (AMD EPYC).", "r²SCAN single point, 2 runs (26 atoms, 20 k-points, spin-polarised, light settings): 43 s to 1.7 min each on 16 vCPUs (Intel Xeon).", "r²SCAN single point with band energies, 2 runs (26 atoms, 80 k-points, spin-polarised): 33 s (bands at 4 k-points) and 59 s (bands at 62 k-points) on 16 vCPUs (Intel Xeon).", "Together these used 3.5 vCPU-hours."]}}